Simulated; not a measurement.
{"formula": "Rb5Np2O8(O2)2", "space_group": "C2/m", "property": "Bader charges", "method": {"name": "r²SCAN, with Bader's analysis of the density", "program": "our DFT code", "known_error": "In our tests on over 100 crystals, our DFT code's and VASP's mean charges of an element differed by 0.01 e in the median, and by about 0.3 e at most, in perchlorates, where our DFT code's match a calculation with all the electrons."}, "notes": ["Sites are numbered by element in the order of the structure's list, and are given only where an element's atoms differ by 0.05 e or more.", "A Bader charge is not an oxidation state: in a salt it's usually smaller, and in an alloy it also counts how the atoms share the space.", "Our own script averages the atoms' charges, and gives any maximum of the density on a bond between two like atoms of a non-metal or metalloid to those atoms.", "Electrons between the atoms, as in an electride, count as an atom's unless the density has a maximum there.", "The values leave out spin–orbit coupling.", "The remaining notes are on the crystal's structure and ground state.", "r²SCAN can give a metal moments that are too large, or that the real one lacks, and can choose the wrong order."], "caution": "The crystal's structure or ground state is in some doubt; see the notes after the results.", "values": {"mean_charges_e": {"Rb": 0.89, "Np": 2.88, "O": -0.85}, "charges_of_unlike_sites_e": {"O1": -0.55, "O2": -0.63, "O3": -0.99, "O4": -0.97}, "mean_basin_volumes_Å3": {"Rb": 27.0, "Np": 12.6, "O": 16.3}}, "structure": {"cell": {"a": 12.982, "b": 9.162, "c": 6.389, "beta": 98.41}, "sites": [["Rb", "2a", 0, 0, 0], ["Rb", "4i", 0.2427, 0, 0.4481], ["Rb", "4i", 0.3696, 0, 0.9771], ["Np", "4h", 0, 0.2518, 0.5], ["O", "4i", 0.0442, 0, 0.5777], ["O", "4i", 0.4702, 0, 0.5865], ["O", "8j", 0.0886, 0.2335, 0.2883], ["O", "8j", 0.1205, 0.2708, 0.7062]], "relaxed_in": "r²SCAN", "starting_structure": "a calculated one from the Alexandria database"}, "ground_state": {"method": "r²SCAN", "program": "our DFT code", "energy_above_hull_meV_per_atom": 137, "magnetic_order": "ferromagnetic", "kind_of_order_is_decided_in_this_method": false}, "notes_on_the_results": {"notes": ["The basins leave out 5% of the cell, where the density is under 0.001 electrons per bohr³.", "The remaining notes are on the crystal's structure and ground state.", "The magnetic order is undecided, since a rougher run with opposed spins, which are slight within the atomic spheres, ended near or below parallel spins and wasn't followed up.", "The crystal's O₂ or O₃ groups have unpaired electrons, which r²SCAN spreads into a band. The superoxides of K, Rb and Cs are really insulators (Kováčik et al., 2012, arXiv:1206.1423), and this crystal may well be one too."]}, "run_times": {"this_property": ["Our DFT code, r²SCAN single point with Bader charges (19 atoms, 256 k-points, spin-polarised): 42 s on 16 vCPUs (AMD EPYC)."]}}